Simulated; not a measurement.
{"formula": "Ba3MgTa2O9", "space_group": "P-3m1", "property": "point defect", "of": {"defect": "N on O's site", "site": ["O", "3e", 0.5, 0, 0]}, "method": {"name": "r²SCAN supercell at one k-point, searched from several starting structures in PBEsol, relaxed in VASP, given its energies by single points in our DFT code, corrected for its size, and set against HSE06's band edges", "program": "VASP 6.6.1 for the supercells' structures, with our DFT code for their energies, our DFT code for the band edges and the permittivity, our DFT code for the search for higher spins, and pydefect 0.10.1 for the correction", "known_error": "Twenty-four acceptors' levels were 0.26 eV from measured ones on average, and mostly too deep; formation energies were 0.5 eV off for Schottky and Frenkel pairs, nearly all in halides, and a like calculation of neutral oxygen vacancies was 0.8 eV off. All those tests but the oxygen vacancies' had VASP's energies for the supercells, and not our DFT code's. For those energies the cells weren't relaxed again in our DFT code, which would usually change the energies only slightly. A capture's relaxation and emission peak are more sensitive to that."}, "notes": ["The remaining notes are on the crystal's structure and ground state.", "In a wide-gap oxide of Ti, V, Nb, Ta, Mo or W, the gap in r²SCAN is typically 0 to 15% below the measured edge of absorption, by our tests."], "structure": {"cell": {"a": 5.781, "c": 7.103}, "sites": [["Ba", "1a", 0, 0, 0], ["Ba", "2d", "1/3", "2/3", 0.3363], ["Mg", "1b", 0, 0, 0.5], ["Ta", "2d", "1/3", "2/3", 0.823], ["O", "3e", 0.5, 0, 0], ["O", "6i", 0.1719, 0.8281, 0.6752]], "relaxed_in": "r²SCAN", "starting_structure": "a measured one from the Crystallography Open Database"}, "values": {"host_band_gap_eV": 4.86, "stable_charges": null, "transition_levels": [{"charges": "+3/+2", "above_valence_band_eV": null, "below_conduction_band_eV": null}, {"charges": "+2/+1", "above_valence_band_eV": null, "below_conduction_band_eV": null}, {"charges": "+1/0", "above_valence_band_eV": null, "below_conduction_band_eV": null}, {"charges": "0/-1", "above_valence_band_eV": null, "below_conduction_band_eV": null}], "formation_energy_with_fermi_level_at_valence_band_top_eV": {"+3": null, "+2": null, "+1": null, "0": 1.92, "-1": 3.81}, "formation_energy_with_fermi_level_in_mid_gap_eV": 1.39, "growth_for_these_energies": {"favours_the_defect": "most", "chemical_potentials_from_elements_at_0_K_eV": {"N": -1.03, "O": -4.41}, "in_equilibrium_with": ["N₂ gas at 1000 K and 1 bar", "solid MgO from the Materials Project", "solid BaTaO₂N from our own calculations", "solid Ba₂TaO₃N from OQMD"]}, "unpaired_electrons": {"+3": null, "+2": null, "+1": null, "0": 1, "-1": 0}, "capture_of_a_carrier": {"charge_before": 0, "captures": "electron", "zero_phonon_line_eV": 2.96, "relaxation_energy_eV": null, "mean_phonon_energy_meV": null, "huang_rhys_factor": null, "classical_barrier_to_nonradiative_capture_eV": null, "emission_peak_if_radiative_eV": null, "emission_width_at_300_K_eV": null}}, "ground_state": {"method": "r²SCAN", "program": "our DFT code", "energy_above_hull_meV_per_atom": 0, "magnetic_order": "none"}, "notes_on_the_results": {"notes": ["Charges from +3 to −1 were calculated, in a supercell of 90 atoms whose images lie 10.0 Å apart. There, at one mean-value k-point, away from Γ, VASP relaxed 19 defect structures with PBEsol, and then, with r²SCAN, the best at each charge that the defect held. A relaxation stops, often at its first step in the second functional, once it is predicted to gain under 4 meV more in the first or 8 meV in the second, and that gain is counted. One that runs out of steps may have up to 50 meV left. The size correction (after Kumagai and Oba) uses a static permittivity of 23 to 30 by axis. Of two sites it is on the one that is lowest at a charge of −1, by 0.27 eV in PBEsol. Its other charges were started only there, and on another site its levels may differ.", "Aligned by the mean electrostatic potential, HSE06's valence-band top lies 0.75 eV below r²SCAN's, and its conduction-band bottom 0.28 eV above r²SCAN's, whose gap is 3.83 eV with the supercell's settings. These values leave out spin–orbit coupling, which narrows the ground state's gap by 0.09 eV. Unless it is said below, a deep level stays put while those edges move, so its depth changes by that edge's shift.", "The formation energies and levels are from single points in our DFT code with r²SCAN, at the same k-point, on the structures that VASP relaxed: the perfect cell's and the defect's at charges of +3, +2, +1, 0 and −1. The elements' energies are our DFT code's too, as the chemical potentials are. The structures, the spins, the orbitals that decide which states count and the relaxation that follows a capture are VASP's. So are r²SCAN's own gap and band edges above, and the energy by which the perfect crystal traps a carrier, which therefore compares only roughly with the energies here.", "At a charge of −1, it has 2 Ta at 2.02 Å and 4 Ba at 2.89 Å, where O had 2 Ta at 2.09 Å and 4 Ba at 2.90 Å. At a charge of 0, with one unpaired electron and 64% of the atoms' spin on one N, it has 2 Ta at 2.13 Å and 4 Ba at 2.93 Å, where O had 2 Ta at 2.09 Å and 4 Ba at 2.90 Å. At a charge of +1, with two unpaired electrons and 64% of the atoms' spin on one N, it has 2 Ta at 2.21 Å and 4 Ba at 2.94 to 2.97 Å, where O had 2 Ta at 2.09 Å and 4 Ba at 2.90 Å. At a charge of +2, with one unpaired electron and 57% of the atoms' spin on one N, it has 1 O at 1.38 Å, 2 Ta at 2.19 to 2.27 Å and 4 Ba at 2.99 to 3.05 Å, where O had 2 Ta at 2.09 Å and 4 Ba at 2.90 Å, and one O atom has moved 1.4 Å towards the defect's site. At a charge of +3, with two unpaired electrons and 75% of the atoms' spin on one N and one O, it has 1 O at 1.29 Å and 2 Ba at 2.96 to 3.00 Å, where O had 2 Ta at 2.09 Å and 4 Ba at 2.90 Å (of which 2 Ba are now 3.10 to 3.18 Å away and 2 Ta are now 2.33 Å away), and one O atom has moved 1.4 Å towards the defect's site.", "Where a closed shell's last filled and first empty orbitals lay close in energy and were at least partly localised, our DFT code relaxed it in r²SCAN both without spin and as a triplet. For the charge of +3, where they lay 0.22 eV apart, the triplet was then relaxed in VASP too, and there it lies 0.28 eV lower than the closed shell, and so takes its place. No state with opposed spins and no net moment was sought.", "At a charge of 0 the defect can capture an electron from the conduction-band bottom, which frees 2.96 eV. The energy that the atoms then give to phonons is too sensitive to the small forces that were left on the initial structure, so it isn't given, and nor is what follows from it. Any error in HSE06's gap passes into these energies.", "This method gives each carrier all of its band edge's move from r²SCAN to HSE06, or none of it, though a carrier may really take a part. Carriers that several atoms near the defect share are given none, which may leave the calculated state too low at a charge of +3, +2 and +1. So the energy at a charge of +3 turns on that, and isn't settled. That leaves the list of stable charges and the levels (+3/+2), (+2/+1) and (+1/0) unsettled.", "N₂ and O₂ are taken as no richer than at 1000 K and 1 bar, and all else is at 0 K. With the Fermi level near enough to the valence-band top, or less than 1.04 eV below the conduction-band bottom, its energy is below zero, so it would form until it had pushed the Fermi level back.", "By this method, the last hole at a charge of +3 is bound hardly more deeply, if at all, than one that traps itself in the perfect crystal, which gains 0.50 eV with its self-interaction avoided. So it may belong or pass to the host, and that charge may not be stable. The charge +1 came out stable by no more than this method's error, so it may not be stable at all. Each charge's spin was chosen at a k-point that splits degenerate levels, and in PBEsol unless another came close there or a triplet was run as above, so a higher one may be the true one. Only the nearest neighbours are listed, so longer bonds may be left out. In such a compound of Ta, HSE06's gap may be too wide as well as too narrow, and the levels' depths err with it. The edges' error also passes into the formation energies of charged states, and of those with a shallow or localised carrier.", "With two or more holes, this defect may have a lower structure than the search found, since the atoms around it can then bond or move in more ways than were tried. So the values that this is likeliest to change aren't given, and the others are for the structures that were found."]}, "run_times": {"this_property": ["Our DFT code, r²SCAN single point (15 atoms, 4×4×4 k-mesh): 9 s on 4 vCPUs (AMD EPYC).", "Our DFT code, HSE06 single point with band energies (15 atoms, 36 k-points, bands at 1 k-point): 26 s on 16 vCPUs (AMD EPYC).", "Our DFT code, r²SCAN single point with band energies (15 atoms, 100 k-points, bands at 4 k-points): 12 s on 4 vCPUs (AMD EPYC).", "Our DFT code, r²SCAN DFPT Γ-point phonons, permittivity and Born charges with their ground state (15 atoms, 4×4×4 k-mesh, further k-points of its own for the field's response): 30 s on 16 vCPUs (AMD EPYC).", "pydefect, finite-size charge corrections, 25 runs: 2 to 3 s each on 4 vCPUs (AMD EPYC), summing to 57 s.", "Our DFT code, r²SCAN relaxation of a supercell's atoms, to compare its spins, 2 runs (90 atoms, 1 k-point): 6.0 min (3 steps) and 7.3 min (spin-polarised, 5 steps) on 4 vCPUs (Intel Xeon).", "Our DFT code, r²SCAN single point, 6 runs (90 atoms, 1 k-point): from 18 s to 57 s (spin-polarised, charged cell) on 4 vCPUs (Intel Xeon), summing to 4.0 min.", "Its runs, timed or not, include those on the perfect crystal, and any on an element, but not those behind its hull of competing phases."]}}